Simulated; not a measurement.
{"formula": "CaPdO3", "space_group": "P6_322", "property": "electric field gradients and quadrupole couplings", "method": {"name": "r²SCAN", "program": "dft", "known_error": "In our tests on 74 crystals, 83 quadrupole couplings of various elements lay typically 10% from the measured ones, and within 25% four times in five, though small ones can be far off."}, "notes": ["The gradients are for atoms at rest. Vzz is the tensor's principal value of largest size. A coupling is the size of eQVzz/h, for the isotope's tabulated quadrupole moment Q (Stone, IAEA, INDC(NDS)-0833, 2021).", "The remaining notes are on the crystal's structure and ground state.", "In our tests on compounds of Rh, Ir, Pd, Pt or Au with oxygen or a halogen, the gap in r²SCAN was typically 30 to 50% narrower than HSE06's, which may itself be too wide."], "structure": {"cell": {"a": 5.423, "c": 5.312}, "sites": [["Ca", "2c", "1/3", "2/3", 0.25], ["Pd", "2b", 0, 0, 0.25], ["O", "6g", 0.7214, 0, 0]], "relaxed_in": "r²SCAN", "starting_structure": "a calculated one from the Alexandria database"}, "values": {"sites": {"Ca": {"Vzz_1e21_V_per_m2": -1.17, "asymmetry": 0.0, "isotope": "43Ca", "quadrupole_coupling_size_MHz": 1.16, "highest_NQR_line_MHz": 0.248}, "Pd": {"Vzz_1e21_V_per_m2": null}, "O": {"Vzz_1e21_V_per_m2": -14.0, "asymmetry": 0.06, "Vzz_axis": "at right angles to c", "isotope": "17O", "quadrupole_coupling_size_MHz": 8.67, "highest_NQR_line_MHz": 2.6}}}, "ground_state": {"method": "r²SCAN", "program": "dft", "energy_above_hull_meV_per_atom": 52, "magnetic_order": "none"}, "notes_on_the_results": {"notes": ["In 10²¹ V/m², Vzz comes out as +2.94 (asymmetry 0.00) at Pd. That isn't given as a value, since it's what is left of large parts that cancel, on which our codes have disagreed.", "Among the atoms of O, Vzz lies along 3 different directions.", "By Löwdin's projections, O's p orbital along the axis of Vzz holds 1.86 electrons, and the two across it 1.53 each on average. These counts move charge from anions to cations, so they compare only between sites with like neighbours, and to about 0.03 electron. In our tests such counts followed large changes of a gradient, but not always those of about 10%.", "The remaining notes are on the crystal's structure and ground state.", "The crystal lies 52 meV per atom above another structure of this formula, one built by analogy with a form of CaRhO₃, in space group P2_1/m."]}, "run_times": {"this_property": ["r²SCAN single point with electric field gradients (10 atoms, 7×7×7 k-mesh): 12 s on 4 vCPUs (AMD EPYC).", "r²SCAN single point (10 atoms, 7×7×7 k-mesh): 16 s on 4 vCPUs (AMD EPYC).", "Together these used 1.9 vCPU-minutes."]}}